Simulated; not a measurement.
{"formula": "CsAuPuTe3", "space_group": "P2_1/m", "property": "Mössbauer parameters", "of": {"nucleus": "197Au"}, "method": {"name": "r²SCAN+rVV10", "program": "dft", "known_error": "Those of linear gold(I) were 11 to 38% too small, and those of square-planar gold(III) up to 1.9 mm/s off, most of all where the measured one is near zero. These runs use the DFT code's usual PAW data, as the ground state did."}, "notes": ["The hyperfine field rests on the calculated magnetic order, leaves out its orbital and dipolar parts, which can be as large, and isn't given as a value. It has hardly been tested at this nucleus, and may be several times off.", "Spin–orbit coupling is left out, which can move the gradients at and beside Au, Pu and Te. In our tests it moved some heavy elements' by next to nothing, and Bi's in Bi₂Se₃ by over half.", "The gradients are those of the magnetic state, whose order, uneven filling of the orbitals or slight distortion can give a site a gradient or an asymmetry that the structure's symmetry forbids.", "The remaining notes are on the crystal's structure and ground state.", "A partly filled 5f shell has several states in r²SCAN, and a calculation can end in one that is up to 0.1 eV per atom above the lowest, with another gap and another ranking of the magnetic orders. An order of the 5f electrons can distort a crystal far more here than it really does: in our tests it strained a cubic one by 3.5%.", "Spin–orbit coupling, which is left out, splits the 5f bands of plutonium, and may change the band gap markedly.", "Without spin–orbit coupling, a narrow gap in r²SCAN+rVV10 of a compound of Sb, Te, Hg or Tl can be too wide as well as too narrow.", "r²SCAN+rVV10 can choose the wrong magnetic order, or give one to a crystal that really has none."], "caution": "The crystal's structure or ground state is in some doubt; see the notes after the results.", "values": {"sites": {"Au": {"isomer_shift_mm_per_s": null, "quadrupole_splitting_mm_per_s": 0.92, "Vzz_1e21_V_per_m2": 7.94, "asymmetry": 0.78, "Vzz_axis": "towards a neighbouring Te", "contact_hyperfine_field_T": null}}}, "structure": {"cell": {"a": 4.446, "b": 11.437, "c": 8.548, "beta": 104.63}, "sites": [["Cs", "2e", 0.2385, 0.25, 0.5004], ["Au", "2e", 0.5033, 0.25, 0.081], ["Pu", "2a", 0, 0, 0], ["Te", "2e", 0.9169, 0.25, 0.8743], ["Te", "4f", 0.3795, 0.5457, 0.7495]], "relaxed_in": "r²SCAN+rVV10", "starting_structure": "a calculated one from the Alexandria database"}, "ground_state": {"method": "r²SCAN+rVV10", "program": "dft", "energy_above_hull_meV_per_atom": 0, "magnetic_order": "antiferromagnetic", "kind_of_order_is_decided_in_this_method": false}, "notes_on_the_results": {"notes": ["The parameters are for atoms at rest. Velocities are for the γ ray of 77.3 keV. The splitting has the sign of eQVzz, for the ground level's tabulated quadrupole moment Q of +547 mb (Stone, IAEA, INDC(NDS)-0833, 2021).", "At Au the isomer shift comes out as −0.11 mm/s.", "At Au the calculation gives a contact hyperfine field of size 1.9 T.", "The isomer shift is against a source in Pt, from the density at the nucleus by a straight line that is fitted to the measured shifts of 12 sites. It misses those by nearly a fifth of their range, so the shift isn't given as a value.", "The remaining notes are on the crystal's structure and ground state.", "The crystal's relaxation began in space group Cmcm with 12 atoms in the primitive cell, and didn't keep that symmetry.", "The ground state's moments on plutonium are the spins alone, without the orbital moments that spin–orbit coupling brings. The real moments on plutonium, and their order, may be quite different, or they may vanish."]}, "run_times": {"this_property": ["r²SCAN+rVV10 single point with electric field gradients (24 atoms, 60 k-points, spin-polarised): 3.6 min on 16 vCPUs (Intel Xeon)."]}}